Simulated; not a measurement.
{"formula": "Tl2AmP4O12", "space_group": "I-4", "property": "magnetic ground state among collinear orders", "method": {"name": "r²SCAN", "program": "dft", "known_error": "On compounds of Ce, Yb and the actinides in our tests, it told rightly whether a magnet has a net moment or is an antiferromagnet in 29 of 41, and gave moments to 30 of 43 that have no magnetic order."}, "notes": ["The moments are spins alone, and a site's is that within a sphere whose radius is about 0.4 of its atom's shortest bond.", "The values with spin–orbit coupling rest on a further run, with no atom moved and the spins started along c. All the others leave it out.", "Nearly all the compounds of Am from which the hull is built are copies of like elements' compounds, so a missing competing phase is likelier than usual.", "A partly filled 5f shell has several states in r²SCAN, and a calculation can end in one that is up to 0.1 eV per atom above the lowest, with another gap and another ranking of the magnetic orders. In our tests against measurement, r²SCAN bound trivalent americium too weakly, by about 0.8 eV for each Am atom, and tetravalent by 0.4. So it can make americium divalent where it really isn't.", "The moments on americium are the spins alone, without the orbital moment. In trivalent americium, the usual kind, the orbital moment cancels the spin, so americium may really have no moment.", "r²SCAN puts the filled 5f levels of americium too high and the empty ones too low, so the real gap may be much wider than r²SCAN's, as it was by 1.5 to 2 eV in our tests of three dioxides.", "With spin–orbit coupling a gap in r²SCAN is usually too narrow, so it needn't be nearer the real one than the gap without."], "caution": "Some of these results are doubtful; see the notes after them.", "structure": {"cell": {"a": 7.583, "c": 10.284}, "sites": [["Tl", "4e", 0, 0, 0.1674], ["Am", "2c", 0, 0.5, 0.25], ["P", "8g", 0.1543, 0.2158, 0.5315], ["O", "8g", 0.0525, 0.8098, 0.5658], ["O", "8g", 0.12, 0.6804, 0.0447], ["O", "8g", 0.1881, 0.7512, 0.3428]], "relaxed_in": "r²SCAN", "starting_structure": "a guess, made by putting other elements into another crystal's structure, with its cell estimated from like compounds, by learned potentials and a fit to DFT's volumes"}, "values": {"magnetic_order": "ferromagnetic", "kind_of_order_is_decided_in_this_method": true, "net_moment_μB_per_formula_unit": 7.0, "magnetisation_T": 0.28, "site_moments_μB": {"Am": 6.31}, "with_spin_orbit": {"sizes_of_spin_moments_μB": {"Am": 6.07}, "net_spin_moment_μB_per_formula_unit": 6.78}, "without_it_on_the_same_k_points": {"sizes_of_spin_moments_μB": {"Am": 6.31}, "net_spin_moment_μB_per_formula_unit": 7.0}, "list_of_orders": [{"order": "parallel spins", "energy_meV_per_magnetic_atom": 0}, {"order": "spins opposed in half of the Am–Am pairs at 7.43 Å", "energy_meV_per_magnetic_atom": 1.0}, {"order": "spins opposed in all of the Am–Am pairs at 7.43 Å", "energy_meV_per_magnetic_atom": 1.3}]}, "ground_state": {"method": "r²SCAN", "program": "dft", "energy_above_hull_meV_per_atom": 41}, "notes_on_the_results": {"notes": ["By their coarse meshes of k-points, the list's energies can be several meV off.", "The spins lie 7.4 Å or more apart and hardly couple, so they would be paramagnetic at all but the lowest temperatures.", "This is the lowest state found from three collinear starts. The list's distances and energies, per Am, are from rougher runs with fewer k-points, on the structure relaxed from parallel spins. With the full k-points, and relaxed only where that promised a gain, the best other state lies 1.0 meV per Am higher."]}}